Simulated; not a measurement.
{"formula": "Ti2Ga0.75Ge0.25C", "space_group": "P6_3/mmc", "property": "random alloy", "of": {"alloy": "Ti2Ga1-xGexC", "x": 0.25}, "method": {"name": "r²SCAN on a special quasirandom cell of 64 atoms, at 0 K and without the entropy of mixing", "program": "The DFT code, and icet 4.0 for the arrangement", "known_error": "We have no test on such alloys, and in our tests on eight alloys of two metals, the mixing energy missed the measured or fitted one by 17 meV per atom on average, and by 48 in Cu–Au."}, "notes": ["Neither end member was found to have moments, and the cell was calculated without spin.", "The cell holds only 4 Ge atoms, so it is a rough stand-in for a random alloy.", "The distances are means over each shared site's 12 nearest atoms."], "values": {"mixing_energy_meV_per_atom": -9.2, "interaction_parameter_eV_per_shared_site": -0.197, "formation_energy_eV_per_atom": -0.871, "density_g_per_cm3": 5.47, "volume_Å3_per_atom": 13.52, "volume_above_vegards_law_percent": -0.1, "mean_nearest_neighbour_distances_Å": {"Ti–Ga": 2.8, "Ti–Ge": 2.79, "Ga–Ga": 3.06, "Ga–Ge": 3.09, "Ge–Ge": 3.15}}, "structure": {"cell": {"a": 3.073, "c": 13.224}, "sites": [["Ti", "4f", "1/3", "2/3", 0.5864], [{"Ga": 0.75, "Ge": 0.25}, "2c", "1/3", "2/3", 0.25], ["C", "2a", 0, 0, 0]], "relaxed_in": "r²SCAN", "starting_structure": "one between the relaxed Ti2GaC and Ti2GeC, both begun in the structure of Ti2GaC, which is a calculated one from the Materials Project"}, "ground_state": {"method": "r²SCAN", "program": "dft", "energy_above_hull_meV_per_atom": 0}, "notes_on_the_results": {"notes": ["The mixing energy takes the end members on the cell's own k-points, and would be −9.4 meV per atom with them on their usual meshes. In our tests on small cells of metals, the k-points left errors of up to 4 meV per atom in the mixing energy.", "The structure is the supercell's average, in Ti2GaC's symmetry, and the atoms lie up to 0.07 Å from its sites. A learned potential took the relaxation's first steps, and DFT finished it.", "The formation energy is relative to ω-Ti (lower in r²SCAN than its usual form), α-Ga, diamond Ge and graphite."]}, "run_times": {"this_property": ["r²SCAN single point, 6 runs (8 atoms): from 5 s (432 k-points, light settings) to 34 s (960 k-points) on 4 vCPUs, summing to 74 s.", "r²SCAN relaxation (8 atoms, 432 k-points, 6 steps): 17 s on 4 vCPUs (Intel Xeon Platinum 8375C).", "r²SCAN single point with band energies (8 atoms, 507 k-points, bands at 164 k-points): 13 s on 4 vCPUs (Intel Xeon 6975P-C).", "The learned potential PET-MAD, first guess at the structure, which DFT may not use (8 atoms): 8 s on 4 vCPUs (AMD EPYC).", "r²SCAN single point, 6 runs (8 atoms): from 6 s (432 k-points, light settings) to 64 s (960 k-points) on 4 vCPUs (Intel Xeon), summing to 1.9 min.", "r²SCAN single point (64 atoms, 120 k-points): 4.8 min on 16 vCPUs (Intel Xeon).", "r²SCAN relaxation (8 atoms, 432 k-points, 5 steps): 14 s on 4 vCPUs (Intel Xeon).", "r²SCAN relaxation, 2 runs (4 steps): 10 s (8 atoms, 1,024 k-points) and 3.3 min (64 atoms, 60 k-points) on 16 vCPUs (Intel Xeon).", "r²SCAN single point with band energies (8 atoms, 507 k-points, bands at 164 k-points): 18 s on 4 vCPUs (Intel Xeon).", "The learned potential PET-MAD, relaxations of the shaken end members, with the choice of their supercell (64 atoms): 25 s on 4 vCPUs (AMD EPYC).", "icet and the learned potential PET-MAD, search for a special quasirandom structure, and its relaxation to start DFT from (64 atoms): 23 s on 4 vCPUs (AMD EPYC).", "Together these used 2.5 vCPU-hours.", "Its runs, timed or not, include those on its pure end members."]}}